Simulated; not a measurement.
{"formula": "NaLuS2", "space_group": "R-3m", "property": "Seebeck coefficient against doping and temperature", "of": {"carriers": "holes"}, "method": {"name": "Boltzmann equation at a constant relaxation time, on r²SCAN's bands with spin–orbit coupling", "program": "The DFT code and BoltzTraP2 26.3.1", "known_error": "In our only tests with gaps over 1 eV in r²SCAN, on three oxides and TiCoSb, whose gaps reach 2.2 eV, it fell short of all 14 measured coefficients, typically by a third."}, "notes": ["BoltzTraP2 interpolated the bands from 242 k-points that symmetry leaves distinct, and misses further points near the edges by about 1 meV.", "Each mass is that of one parabolic band with as many holes and the same conductivity or Seebeck coefficient.", "The values without an axis are for grains of all orientations side by side.", "While one sign of carrier conducts, the coefficient depends on how the relaxation time changes with energy, and not on its length. The second set of values has scattering in proportion to the density of states, which in doped crystals missed measurements by more, nearly always falling short, and sometimes had the wrong sign.", "Doping only moves the Fermi level in the static crystal's bands, which is crude at 10²¹ per cm³. Phonon drag and polarons are left out, and whether the crystal can be so doped or so heated isn't calculated.", "The remaining notes are on the crystal's structure and ground state.", "The gap in r²SCAN is typically 20 to 30% too narrow, by our tests."], "values": {"net_doping_per_cm3": [1e+18, 1e+19, 1e+20, 1e+21], "seebeck_coefficient_microvolt_per_K": {"300 K": [511, 318, 160, 72], "600 K": [654, 457, 271, 126], "900 K": [728, 530, 336, 164]}, "seebeck_coefficient_with_scattering_by_density_of_states_microvolt_per_K": {"300 K": [416, 224, 72, 33], "600 K": [542, 345, 165, 68], "900 K": [623, 426, 237, 99]}, "seebeck_coefficient_by_axis_microvolt_per_K": {"a": {"300 K": [510, 318, 160, 66], "600 K": [648, 451, 264, 119], "900 K": [721, 524, 330, 159]}, "c": {"300 K": [520, 328, 176, 120], "600 K": [717, 520, 335, 169], "900 K": [783, 585, 389, 195]}}, "conductivity_over_relaxation_time_1e18_per_ohm_m_s": {"300 K": [0.033, 0.32, 2.9, 21], "600 K": [0.026, 0.26, 2.5, 21], "900 K": [0.023, 0.23, 2.2, 20]}, "conductivity_over_relaxation_time_by_axis_1e18_per_ohm_m_s": {"a": {"300 K": [0.046, 0.45, 4.0, 28], "600 K": [0.035, 0.35, 3.4, 27], "900 K": [0.03, 0.3, 3.0, 26]}, "c": {"300 K": [0.006, 0.059, 0.53, 7.3], "600 K": [0.0063, 0.063, 0.64, 8.3], "900 K": [0.0075, 0.075, 0.76, 8.6]}}, "fermi_level_below_the_valence_band_top_eV": {"300 K": [-0.08, -0.02, 0.06, 0.2], "600 K": [-0.24, -0.12, 0.0, 0.18], "900 K": [-0.44, -0.26, -0.07, 0.15]}, "conductivity_mass_in_electron_masses": {"300 K": [0.86, 0.88, 0.99, 1.3], "600 K": [1.1, 1.1, 1.1, 1.3], "900 K": [1.2, 1.2, 1.3, 1.4]}, "seebeck_mass_in_electron_masses": {"300 K": [1.1, 1.2, 1.5, 2.5], "600 K": [1.7, 1.7, 1.9, 2.4], "900 K": [2.1, 2.1, 2.1, 2.3]}, "highest_power_factor_over_relaxation_time_1e10_W_per_m_K2_s": {"300 K": 11, "600 K": 33, "900 K": 54}, "doping_at_that_power_factor_per_cm3": {"300 K": 1e+21, "600 K": 1e+21, "900 K": 1e+21}, "seebeck_coefficient_at_that_power_factor_microvolt_per_K": {"300 K": 72, "600 K": 126, "900 K": 164}, "with_a_coefficient_of_at_least_100_microvolt_per_K": {"highest_power_factor_over_relaxation_time_1e10_W_per_m_K2_s": {"300 K": 9.3}, "doping_at_that_power_factor_per_cm3": {"300 K": 4e+20}, "seebeck_coefficient_at_that_power_factor_microvolt_per_K": {"300 K": 101}}, "gap_of_these_bands_eV": 2.63}, "structure": {"cell": {"a": 3.886, "c": 19.825}, "sites": [["Na", "3a", 0, 0, 0], ["Lu", "3b", 0, 0, 0.5], ["S", "6c", 0, 0, 0.2414]], "relaxed_in": "r²SCAN", "starting_structure": "a measured one from the Crystallography Open Database"}, "ground_state": {"method": "r²SCAN", "program": "dft", "energy_above_hull_meV_per_atom": 0, "magnetic_order": "none"}, "notes_on_the_results": {"notes": ["The bands have a gap of 2.63 eV, against a gap of 2.68 eV without spin–orbit coupling.", "Within 0.3 eV of their top, the valence bands have maxima at Γ (one valley), at Γ (one valley, 0.07 eV lower) and at Γ (one valley, 0.25 eV lower).", "The highest power factor is sought among the dopings of 10¹⁷ to 10²¹ per cm³ that give the coefficient the carriers' own sign, and leave the Fermi level within 0.5 eV of the gap. At 300, 600 and 900 K it is still rising at one of those limits. At 300 K its coefficient is under 100 μV/K in size, so the carriers' own conduction of heat would leave a poor thermoelectric."]}, "run_times": {"this_property": ["r²SCAN+SOC single point with band energies, 2 runs (4 atoms, 108 k-points): 11 s (bands at 58 k-points) and 14 s (bands at 75 k-points) on 4 vCPUs (AMD EPYC).", "r²SCAN+SOC single point with band energies (4 atoms, 108 k-points, bands at 149 k-points): 8 s on 16 vCPUs (AMD EPYC).", "BoltzTraP2, band interpolation and Boltzmann transport (4 atoms, 4 bands, 242 irreducible k-points): 5 s on 4 vCPUs (AMD EPYC).", "BoltzTraP2, band interpolation and search for valleys (4 atoms, 4 bands, 242 irreducible k-points): 5 s on 4 vCPUs (AMD EPYC).", "Together these used 4.5 vCPU-minutes."]}}